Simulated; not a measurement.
{"fragment": "CH2CHC", "formula": "C3H3", "face": "hexagonal MoSi₂(10-11)", "about": "Part of a network of reactions for the thermal atomic layer deposition of MoSi2 on itself. The slab was cut from the crystal at rev-vdW-DF2's lattice (a = 4.612, c = 6.600 Å), and is 6.8 Å thick, with its lowest 45% of atoms held and Si outermost. In rev-vdW-DF2 it had the lowest surface energy, by only 0.7%, of 24 endings of 6 low-index faces that aren't polar, each in its smallest cell, at chemical potentials midway between those of the film's equilibria with its two neighbouring solids. In rev-vdW-DF2's tests of this slab with Cl, CO and an adatom, a finer k-mesh than the energies' moved an energy of adsorption by up to 0.02 eV (1.5%), a wider cell (where the site was the same) by 0.02 eV (1.3%), and more held layers by 0.03 eV (2.0%), where the percentages are of those energies' mean size. The solid MoSi2 of a cycle's reactions is the usual form, against which this one's static energy is +0.028 eV an atom in rev-vdW-DF2. The film is taken to be this form of the crystal, though it may grow in another, or be amorphous.", "method": "Plane-wave PAW DFT. rev-vdW-DF2 made the structures and vibrations, from starts that learned potentials proposed, and r²SCAN+rVV10, optB88-vdW and RPBE are single points on those structures. optB88-vdW is close kin to rev-vdW-DF2, so their agreement shows little, and RPBE has no dispersion, so it binds large fragments too weakly. A star marks what is adsorbed. Each fragment is alone in its cell on a clean face, where a film that grows is crowded and rough. Energies are electronic, with no zero-point energy unless they say so. The slab is Mo18Si42, with its lowest 27 atoms held, in a cell of 1.07 nm² by 22.5 Å, with a dipole correction. Its k-mesh is 2×2 shifted for structures and 3×3 for energies, which are extrapolated from a Gaussian smearing of 0.2 eV. Each energy had a search for lower electronic states. rev-vdW-DF2's also tested for a magnet, and the other methods have spin only where it found one. Free molecules and solids were relaxed in rev-vdW-DF2 too, in cells and meshes of their own, and each method has one cutoff for them and the slab. Atoms count as bonded within 1.22 times the sum of their covalent radii plus 0.1 Å, and hollows of different stacking aren't told apart. Wavenumbers are with the slab held still, so by the reduced mass the stretch of a bond to one of its atoms is too low, by up to about half where that atom is much the lighter.", "search": "The learned potential PET-MAD relaxed 112 starts, which were made by docking it at random sites. It then tried 64 changes to the lowest. Another learned potential relaxed 144 more starts. DFT relaxed 4 of the proposed structures.", "known_errors": ["Against 9 binding energies of H, O and small molecules on Ru, Rh and Ir, derived from measurements, the mean absolute error was 0.33 eV (29% of the mean size) in rev-vdW-DF2, 0.49 (43%) in r²SCAN+rVV10, 0.33 (29%) in optB88-vdW and 0.29 (25%) in RPBE. In rev-vdW-DF2, all of them were too strong. RPBE's error is mostly that of NH₃ and two alkanes, which it binds too weakly or not at all. In rev-vdW-DF2, 7 differences between them of over 0.2 eV (0.61 on average) were 25% off, and 100% had the right sign. So rev-vdW-DF2 missed our pass mark (0.2 eV and 25%, with differences under 50% off and 85% right in sign). Trends between faces are barely tested. No measured case had a halogen, a precursor or a large ligand, or was on Mo or a compound.", "A random 75 early fragments were searched again, about three times as hard and from another seed. In rev-vdW-DF2 that found a state over 0.1 eV lower (3% of a mean formation energy) in 6 of them, by at most 0.8 eV. The larger ones among them had had about 50 to 65 starts on PET-MAD, where later ones have 112."], "first_starts_that_became_something_else_on_PET-MAD": {"cyclo[CCH2CH]*": 1}, "formation_energy_eV": {"reaction": "3 CH4(g) → CH2CHC* + 4.5 H2(g)", "rev-vdW-DF2": 3.0, "r²SCAN+rVV10": 3.31, "optB88-vdW": 2.98, "RPBE": 4.08, "range": "1.10 eV, 33% of their mean size (0.33 eV without RPBE)", "signs": "agree"}, "in_rev-vdW-DF2": {"bonded": "C to 1 Mo and 2 Si; C to 1 Mo; C to 1 Si", "bonds_to_the_slab_Å": {"C1–Si(s)": [1.92, 1.92], "C1–Mo(s)": [2.24], "C2–Mo(s)": [2.4], "C4–Si(s)": [2.03]}, "own_bonds_Å": {"C1–C2": 1.42, "C2–H3": 1.1, "C2–C4": 1.48, "C4–H5": 1.1, "C4–H6": 1.1}, "bader_charge_e": -1.94, "bader_charges_e": {"C1": -1.42, "C2": -0.11, "H3": 0.04, "C4": -0.53, "H5": 0.04, "H6": 0.04}, "work_function_eV": {"clean": 5.07, "with_it": 4.56}, "d_band_centre_of_the_bonded_atoms_when_clean_eV": -0.1, "largest_move_of_a_slab_atom_Å": 0.45, "wavenumbers_cm-1": "193 263 295 406 444 506 640 714 867 971 1033 1121 1246 1360 1393 2921 2983 3006", "poses_and_their_eV_above_it_on_the_structures_mesh": [["C to 1 Mo and 2 Si; C to 1 Mo; C to 1 Si", 0.0], ["C to 1 Mo and 3 Si; C to 1 Si", 0.07], ["C to 1 Mo and 2 Si; C to 1 Si (×2)", 0.15]], "structure_Å": "C1 0.00 0.00 0.57; C2 -1.28 -0.27 1.11; H3 -1.81 0.58 1.56; C4 -1.96 -1.57 1.32; H5 -1.29 -2.44 1.21; H6 -2.47 -1.59 2.30; Mo(s) -1.18 -0.48 -1.28; Si(s) 1.21 -1.08 -0.46; Si(s) 0.19 1.86 0.12; Si(s) -3.55 -1.94 0.12"}, "run_times": ["a search for a fragment's poses with the learned potential PET-MAD (66 atoms): 330 s on 16 vCPUs (AMD EPYC).", "relaxations with a learned potential, and not DFT (66 atoms): 22 s on one shared H100.", "rev-vdW-DF2 relaxation of a slab, 5 runs (60 to 66 atoms): 35 to 124 s each on 16 vCPUs (AMD EPYC, Intel Xeon).", "rev-vdW-DF2 single point on a slab, with a search for lower electronic states, 4 runs (60 to 66 atoms): 17 to 594 s each on 16 vCPUs (AMD EPYC, Intel Xeon).", "r²SCAN+rVV10 single point on a slab, with a search for lower electronic states, 2 runs (60 to 66 atoms): 61 to 70 s each on 16 vCPUs (AMD EPYC).", "optB88-vdW single point on a slab, with a search for lower electronic states, 2 runs (60 to 66 atoms): 51 to 101 s each on 16 vCPUs (Intel Xeon).", "RPBE single point on a slab, with a search for lower electronic states, 2 runs (60 to 66 atoms): 34 to 89 s each on 16 vCPUs (Intel Xeon).", "rev-vdW-DF2 force constants of an adsorbate by finite differences in the DFT code (66 atoms): 722 s on 16 vCPUs (Intel Xeon)."]}